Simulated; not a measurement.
{"formula": "Y3CoC4", "space_group": "P-1", "property": "orbital make-up of the electronic states", "method": {"name": "r²SCAN, with Löwdin's projections of the states", "program": "our DFT code", "known_error": "In our tests on 61 crystals, our DFT code and VASP agreed within 0.05 eV on a centre and 1 point on a share nine times in ten, but another choice of orbitals often changes a share by 10 to 60% of itself, and typically moves a centre by 0.1 eV, or by 0.3 for an early metal's d and 0.7 for a metal's p."}, "notes": ["Our DFT code projects the states on free atoms' orbitals, made orthogonal by Löwdin's method, and our own script averages over energy, so counts and shares are approximate.", "A shell's centre is the mean energy of the middle 80% of its filled states, over all its element's atoms, and its marks are the means around their 10% and 90% points. Its count includes its share of the bonds, so a formally empty shell has one too.", "Energies are from the Fermi level, and states are counted down to −12 eV, or −17 for Y 4d and C 2p. A shell may have gaps between its marks, so its centre is a mean and needn't be a level. Weight in a distant band can pull a mark far out, and the centre too.", "Densities of states are of both spins, and are converged to about 5%, except beside narrow peaks and in dips. Those at the Fermi level are averaged over about 0.1 eV, so beside a steep edge they take in its tail.", "The rest of the states lies in shells that aren't named, such as most elements' outer s, or in no orbital, as between the atoms. Most metals' empty p shells aren't projected on, so their neighbours' counts and shares take in part of that weight.", "The d shell of Y is wide enough to take in part of the neighbours' states, so its weight in the filled states and at the Fermi level can be too high.", "The remaining notes are on the crystal's structure and ground state.", "The crystal's structure is within 0.1 Å of space group C2/m.", "r²SCAN puts the magnetic metals Cr, Fe and Co too low in energy beside many of their compounds, so one that has been made can seem unstable, most of all where that element is among its competing phases."], "structure": {"cell": {"a": 3.576, "b": 4.063, "c": 8.242, "alpha": 98.77, "beta": 102.33, "gamma": 90.09}, "sites": [["Y", "1a", 0, 0, 0], ["Y", "2i", 0.1783, 0.7092, 0.3555], ["Co", "1e", 0.5, 0.5, 0], ["C", "2i", 0.3276, 0.7804, 0.6575], ["C", "2i", 0.4034, 0.6664, 0.8068]], "relaxed_in": "r²SCAN", "starting_structure": "a calculated one from the Alexandria database"}, "values": {"filled_shells": {"Y 4d": {"electrons_per_atom": 2.0, "centre_eV": -3.22, "lower_mark_eV": -8.9, "upper_mark_eV": -0.5}, "Co 3d": {"electrons_per_atom": 7.9, "centre_eV": -2.23, "lower_mark_eV": -4.7, "upper_mark_eV": -1.2}, "C 2p": {"electrons_per_atom": 3.2, "centre_eV": -5.11, "lower_mark_eV": -10.0, "upper_mark_eV": -1.8}}, "states_at_the_fermi_level_per_eV_per_atom": 0.25, "mean_states_per_eV_per_atom_in_ranges_from_the_fermi_level": {"−1.5 to 0 eV": 0.35, "−0.3 to 0 eV": 0.26, "0 to 0.3 eV": 0.28, "0 to 1.5 eV": 0.47}, "shares_at_the_fermi_level_percent": {"Y 4d": 53, "C 2p": 24, "Co 3d": 14, "the rest": 9}, "states_at_the_fermi_level_per_eV_per_atom_of_its_element": {"Y 4d": 0.35, "Co 3d": 0.27, "C 2p": 0.12}}, "ground_state": {"method": "r²SCAN", "program": "our DFT code", "energy_above_hull_meV_per_atom": 93, "magnetic_order": "none"}, "notes_on_the_results": {"notes": ["Within 1.5 eV of the Fermi level the density of states, per eV and atom and averaged over about 0.1 eV, is highest (0.76) at +1.20 eV. Within 1.5 eV of the Fermi level it is lowest (0.25) at +0.05 eV."]}, "run_times": {"this_property": ["Our DFT code, r²SCAN single point with density of states (8 atoms, 450 k-points, 2,736-point k-mesh for the density of states): 45 s on 16 vCPUs (AMD EPYC)."]}}